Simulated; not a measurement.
{"formula": "VTeS", "space_group": "C2/m", "property": "electric field gradients and quadrupole couplings", "method": {"name": "r²SCAN+rVV10", "program": "dft", "known_error": "In our tests on 74 crystals, none a known magnet or with a U, 83 quadrupole couplings lay typically 10% from the measured ones, but small ones can be far off, and in four salts with nearly degenerate d orbitals Fe's Mössbauer splittings were mostly 1.6 to 3 times too large."}, "notes": ["The gradients are for atoms at rest. Vzz is the tensor's principal value of largest size. A coupling is the size of eQVzz/h, for the isotope's tabulated quadrupole moment Q (Stone, IAEA, INDC(NDS)-0833, 2021).", "Spin–orbit coupling is left out, which can move the gradients at and beside Te. In our tests it moved some heavy elements' by next to nothing, and Bi's in Bi₂Se₃ by over half.", "The gradients are those of the magnetic state, whose order, uneven filling of the orbitals or slight distortion can give a site a gradient or an asymmetry that the structure's symmetry forbids. Where it makes a site's atoms differ, the largest is given. An NQR line leaves out the hyperfine field of that order, which would split it.", "The remaining notes are on the crystal's structure and ground state.", "Without a U, r²SCAN+rVV10 can turn an insulating sulfide or selenide with moments into a metal, as r²SCAN did GaV₄S₈ in our tests, though most such metals had no gap in HSE06 either.", "r²SCAN+rVV10 can give a metal moments that are too large, or that the real one lacks, and can choose the wrong order."], "caution": "Some of these results are doubtful; see the notes after them.", "structure": {"cell": {"a": 13.673, "b": 3.306, "c": 6.395, "beta": 115.67}, "sites": [["V", "4i", 0.2454, 0, 0.1932], ["Te", "4i", 0.123, 0, 0.4496], ["S", "4i", 0.3709, 0, 0.0377]], "relaxed_in": "r²SCAN+rVV10", "starting_structure": "a calculated one from the Alexandria database"}, "values": {"sites": {"V": {"Vzz_1e21_V_per_m2": 3.25, "asymmetry": 0.81, "Vzz_axis": "along b", "isotope": "51V", "quadrupole_coupling_size_MHz": 4.09, "highest_NQR_line_MHz": 0.815}, "Te": {"Vzz_1e21_V_per_m2": 36.7, "asymmetry": 0.15}, "S": {"Vzz_1e21_V_per_m2": -3.04, "asymmetry": 0.23, "isotope": "33S", "quadrupole_coupling_size_MHz": 5.09, "highest_NQR_line_MHz": 2.57}}}, "ground_state": {"method": "r²SCAN+rVV10", "program": "dft", "energy_above_hull_meV_per_atom": 105, "magnetic_order": "antiferromagnetic", "kind_of_order_is_decided_in_this_method": false}, "notes_on_the_results": {"notes": ["By Löwdin's projections, V's d orbitals hold 3.83 electrons, and dxy + dx²−y² − (dxz + dyz)/2 − dz² is +0.15, with z along the axis of Vzz. These counts move charge from anions to cations, so they compare only between sites with like neighbours, and to about 0.03 electron. A positive imbalance makes Vzz more positive, but uneven p orbitals, which aren't counted, often outweigh it.", "At Te and S, a coarser mesh of k-points may change the gradient by up to a quarter, or by 0.04 × 10²¹ V/m² where it is small.", "Where the asymmetry is near 1, Vzz's sign and axis say little.", "The remaining notes are on the crystal's structure and ground state.", "The magnetic order is undecided, since the lowest states are too close to rank with confidence."]}, "run_times": {"this_property": ["r²SCAN+rVV10 single point with electric field gradients, 2 runs (12 atoms, spin-polarised): 65 s (320 k-points) and 83 s (728 k-points) on 16 vCPUs (AMD EPYC).", "r²SCAN+rVV10 single point (12 atoms, 480 k-points, spin-polarised): 93 s on 16 vCPUs (AMD EPYC).", "Together these used 64 vCPU-minutes."]}}